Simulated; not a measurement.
{"series": "The residual resistivity of amorphous Au–Al", "what_changes": "the share of Al", "about": "These values are gathered from the members' own records, and the series may have further members that aren't given here. A pair of members is compared in the methods that have both. The methods disagree on it if two put it in opposite orders, each by more than any stated margin, and it's otherwise too close to tell if one is within that margin. Signs are counted likewise. A percentage is null where the mean size is within the margin. Agreement between methods doesn't show that they're right.", "quantities": [{"quantity": "the residual resistivity, in µΩ·cm", "methods_and_checks": ["The Kubo–Greenwood formula on plane-wave DFT in VASP, with our own extrapolation from an added scattering rate η to none, in three glasses of about 140 atoms that a learned potential quenched, with their atoms at rest after relaxations by a learned potential and then PBEsol. The cells' scatter leaves a value unsure by several per cent or more, in all the methods alike, so close members' order is unsure. We haven't tested the size of the glass's cell, or the speed of its quench. This method missed its lab check on glasses. r²SCAN (or PBEsol, for one with moments) was off by a factor of 1.5 on average, where our limit for passing is 1.35, against the measured resistivities of 14 amorphous alloys of transition metals with Si, Al or N. It was too low for 12 of them, and sevenfold too low for the richest in Si. It also put two of Ti with Si in the wrong order, among three pairs that differ only in composition. All were of two elements, only one had N, and none had Cu, Ru, Rh, Ir, B, C, O or two transition metals."], "members": [{"member": "50.0 at.% Al", "r²SCAN": 93.0, "PBEsol": 85.8, "LDA": 85.0}, {"member": "66.7 at.% Al", "r²SCAN": 82.2, "PBEsol": 73.9, "LDA": 73.9}], "agreement": {"margin": 10.0, "all methods": {"on_each_member's_sign": {"agree": 2, "disagree": 0}, "on_each_pair's_order": {"agree": 1, "disagree": 0}}, "PBEsol against r²SCAN": {"on_each_member's_sign": {"agree": 2, "disagree": 0}, "on_each_pair's_order": {"agree": 1, "disagree": 0}, "mean_difference": -7.75, "mean_absolute_difference_as_percent_of_the_mean_size": 8.8, "mean_absolute_difference_in_changes_between_members_as_percent_of_their_mean_size": 10.2}, "LDA against r²SCAN": {"on_each_member's_sign": {"agree": 2, "disagree": 0}, "on_each_pair's_order": {"agree": 1, "disagree": 0}, "mean_difference": -8.15, "mean_absolute_difference_as_percent_of_the_mean_size": 9.3, "mean_absolute_difference_in_changes_between_members_as_percent_of_their_mean_size": 2.8}}}]}